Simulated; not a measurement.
{"formula": "La3ScAl2O9", "space_group": "P-3m1", "property": "lattice thermal conductivity", "of": {"temperature_K": 300}, "method": {"name": "harmonic phonons by finite displacements in r²SCAN", "program": "Our DFT code for the forces and phonopy 4.13 for the interpolation, with our own scripts for the force constants and sums", "known_error": "In our tests of r²SCAN, 11 of 136 crystals with a measured structure had an imaginary mode, and in 7 crystals whose lowest mode was at 20i to 73i cm⁻¹, VASP's lay within 9 cm⁻¹ of it."}, "notes": ["The remaining notes are on the crystal's structure and ground state.", "The gap in r²SCAN is typically 20 to 30% too narrow, by our tests."], "caution": "Some of these results are doubtful; see the notes after them.", "values": {"conductivity_W_per_m_K": null}, "structure": {"cell": {"a": 5.464, "c": 6.724}, "sites": [["La", "1a", 0, 0, 0], ["La", "2d", "1/3", "2/3", 0.325], ["Sc", "1b", 0, 0, 0.5], ["Al", "2d", "1/3", "2/3", 0.8386], ["O", "3e", 0.5, 0, 0], ["O", "6i", 0.173, 0.827, 0.6782]], "relaxed_in": "r²SCAN", "starting_structure": "a calculated one from the Alexandria database"}, "ground_state": {"method": "r²SCAN", "program": "our DFT code", "energy_above_hull_meV_per_atom": 51, "magnetic_order": "none"}, "notes_on_the_results": {"notes": ["No conductivity was calculated, since the Boltzmann equation needs every phonon to be real.", "There are imaginary modes at 4 of the 4 wavevectors that were calculated. The lowest calculated mode is 187i cm⁻¹ at A. It has 100% of its kinetic energy on O, and moves the atoms mostly perpendicular to c. O moves furthest. So the crystal would distort at 0 K, unless zero-point motion prevents it. Heat can make such a structure stable, which harmonic phonons can't show."]}, "run_times": {"this_property": ["Our DFT code, r²SCAN single point, 17 runs (15 atoms, 72 k-points): 9 to 37 s each on 4 vCPUs (Intel Xeon), summing to 8.1 min.", "Our DFT code, r²SCAN single point, 36 runs (30 atoms, 36 k-points): 12 to 36 s each on 16 vCPUs (Intel Xeon), summing to 11 min.", "Our DFT code, r²SCAN DFPT permittivity and Born charges with their ground state (15 atoms, 72 k-points, further k-points of its own for the field's response): 14 s on 16 vCPUs (Intel Xeon).", "phonopy, phonon spectrum and thermal properties from given force constants (15 atoms): 4 s on 4 vCPUs (AMD EPYC).", "phonopy, phonon density of states from given force constants (15 atoms): 2 s on 4 vCPUs (AMD EPYC).", "Together these used 3.4 vCPU-hours."]}}